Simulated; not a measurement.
{"formula": "Ba2VS3F2", "space_group": "Pnma", "property": "electronic permittivity and Born charges", "method": {"name": "HSE06 perturbation theory, with the ions held, on the structure from r²SCAN, in its magnetic order", "program": "dft", "known_error": "In our tests of HSE06 on 15 magnetic insulators, beside four in which it gave no value or didn't finish, the electronic permittivity was typically 6% from the measured one, and no crystal's mean error was much over 10%, except in two compounds of Eu, whose values were 20 and 51% too high."}, "notes": ["The indices and the reflectance, at normal incidence, hold well below the gap and above the vibrations, and the polarisability is by Clausius and Mossotti's relation. A single permittivity is a mean over directions, and the single index and the reflectance follow from the mean electronic permittivity. The principal indices are listed lowest first, and the birefringence is their spread.", "Tensors have x along a and y in the plane of a and b, and a Born tensor is that of the atom at its site's listed position, with a row for each direction of the field. An element's sites are numbered in the structure's order.", "The structure's stability wasn't tested in HSE06.", "The remaining notes are on the crystal's structure and ground state.", "r²SCAN can choose the wrong magnetic order, or give one to a crystal that really has none."], "caution": "Some of these results are doubtful; see the notes after them.", "structure": {"cell": {"a": 6.168, "b": 18.707, "c": 6.394}, "sites": [["Ba", "8d", 0.2489, 0.0784, 0.0027], ["V", "4c", 0.3369, 0.25, 0.4053], ["S", "4c", 0.2089, 0.25, 0.0739], ["S", "8d", 0.2494, 0.1446, 0.5198], ["F", "8d", -0.0002, 0.4999, 0.749]], "relaxed_in": "r²SCAN", "starting_structure": "a guess, made by putting other elements into another crystal's structure, and relaxing or resizing it with learned potentials"}, "values": {"electronic_permittivity": 4.25, "refractive_index": 2.06, "principal_refractive_indices": [2.005, 2.032, 2.144], "birefringence": 0.139, "reflectance_below_the_gap": 0.12, "electronic_polarisability_Å3_per_formula_unit": 22.9, "electronic_permittivity_tensor": [[4.6, 0, 0], [0, 4.13, 0], [0, 0, 4.02]], "born_charges_e": [{"site": "Ba", "mean": 2.9, "tensor": [[2.62, -0.15, -0.07], [-0.04, 3.43, -0.05], [-0.03, 0.29, 2.65]]}, {"site": "V", "mean": 2.59, "tensor": [[2.76, 0, 0.8], [0, 2.92, 0], [-0.47, 0, 2.09]]}, {"site": "S1", "mean": -1.5, "tensor": [[-2.38, 0, -0.71], [0, -0.61, 0], [-0.6, 0, -1.51]]}, {"site": "S2", "mean": -1.77, "tensor": [[-1.44, -0.31, 0.04], [-0.43, -2.32, 0.59], [0.26, 1.06, -1.53]]}, {"site": "F", "mean": -1.68, "tensor": [[-1.36, 0.01, 0.01], [-0.01, -2.26, 0], [0.1, 0.01, -1.41]]}]}, "ground_state": {"method": "r²SCAN", "program": "dft", "energy_above_hull_meV_per_atom": 0, "magnetic_order": "ferromagnetic", "kind_of_order_is_decided_in_this_method": false}, "notes_on_the_results": {"notes": ["Where the gap without exact exchange is narrow or closed, as it is here, HSE06's electronic permittivity can be far off.", "The remaining notes are on the crystal's structure and ground state.", "The magnetic order is undecided, since the lowest states are too close to rank with confidence.", "Without a U, the gap in r²SCAN of a compound with moments on an open d shell can be several times too narrow."]}, "run_times": {"this_property": ["HSE06 single point (32 atoms, 12 k-points, spin-polarised): 2.2 min on 16 vCPUs (Intel Xeon).", "HSE06 DFPT permittivity and Born charges with their ground state (32 atoms, 12 k-points, further k-points of its own for the field's response, spin-polarised): 6.7 min on 32 vCPUs (AMD EPYC).", "Together these used 4.2 vCPU-hours."]}}